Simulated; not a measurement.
{"formula": "LaOs4Sb12", "space_group": "Im-3", "property": "the elastic constants, and the bulk, shear and Young's moduli, in a hybrid", "method": {"name": "small strains in a hybrid, starting from the crystal as relaxed in PBE0", "program": "dft", "run_in": "PBE0", "in_general": "The crystal is strained slightly along each independent direction, in the hybrid that relaxed it and its own magnetic order. Each cell's atoms are relaxed on a coarse k-mesh, and r²SCAN's change of stress on a fine one corrects for that, except in a magnetic or correlated insulator, or where a strain nearly closes r²SCAN's gap. The moduli are Hill's means at 0 K. The DFT code relaxes the crystal and each strained cell's atoms, and gives the stresses. Our own scripts combine them and fit the constants.", "caveats": ["Those differ slightly, which adds to the error of any difference between the runs, and can by itself fail a check."]}, "caution": "Some of these results are doubtful; see the notes after them.", "values": {"bulk_modulus_in_GPa": null, "shear_modulus_in_GPa": null, "Young's_modulus_in_GPa": null}, "structure": {"cell": {"a": 9.307}, "sites": [["La", "2a", 0, 0, 0], ["Os", "8c", 0.25, 0.25, 0.25], ["Sb", "24g", 0, 0.1565, 0.3406]], "relaxed_in": "PBE0", "starting_structure": "a calculated one from the Materials Project"}, "notes_on_the_results": {"notes": ["There are no reliable elastic constants in PBE0. A strained cell lies 1.9 meV per atom lower than it would if its stress were linear in the strain, so the stresses give no reliable elastic constants. That can happen where a strain lets an open shell's orbitals or spins settle into another state, or where the crystal is near an instability.", "A linear fit to the stresses all the same gives, in GPa, C₁₁ = 243, C₁₂ = 58.8, C₄₄ = 48.7 (atoms relaxed under strains of about 2%). Hill's mean of those gives a bulk modulus of 120 GPa and a shear modulus of 63.0 GPa. These numbers may be far off, and don't count as results."]}, "run_times": {"this_calculation": ["r²SCAN relaxation in a fixed cell for the elastic constants, 6 runs (17 atoms, 7×7×7 k-mesh, spin-polarised, 5 steps): 90 s to 13 min each on 16 vCPUs, summing to 44 min.", "PBE0 relaxation in a fixed cell for the elastic constants, 6 runs (17 atoms, 2×2×2 k-mesh, spin-polarised): from 4.6 min (4 steps) to 24 min (6 steps) on 16 vCPUs, summing to 91 min.", "r²SCAN single point for the elastic constants, 6 runs (17 atoms, spin-polarised): from 8 s (2×2×2 k-mesh) to 18 s (3×3×3 k-mesh) on 4 vCPUs (AMD EPYC), summing to 78 s.", "r²SCAN single point for the elastic constants, 4 runs (17 atoms, 7×7×7 k-mesh, spin-polarised): 26 s to 6.7 min each on 16 vCPUs, summing to 12 min.", "PBE0 single point for the elastic constants (17 atoms, 3×3×3 k-mesh, spin-polarised): 11 min on 32 vCPUs (AMD EPYC).", "PBE0 single point for the elastic constants (17 atoms, 3×3×3 k-mesh, spin-polarised): 14 min on 16 vCPUs (Intel Xeon).", "Together these used 49 vCPU-hours."]}}